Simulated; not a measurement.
{"formula": "ZnGa2Se4", "space_group": "I-4", "property": "point defect", "of": {"defect": "Mg on Ga's site", "site": ["Ga", "2c", 0, 0.5, 0.25]}, "method": {"name": "r²SCAN supercell at one k-point, searched from several starting structures in PBEsol, corrected for its size, and set against HSE06's band edges", "program": "VASP 6.6.1, with our DFT code for the band edges and the permittivity, and pydefect 0.10.1 for the correction", "known_error": "Twenty-four acceptors' levels were 0.26 eV from measured ones on average, and mostly too deep, and localised holes were up to 0.8 eV too deep; formation energies were 0.5 eV off for Schottky and Frenkel pairs, nearly all in halides, and a like calculation of neutral oxygen vacancies was 0.8 eV off."}, "notes": ["Charges from +1 to −1 were calculated, in a supercell of 56 atoms whose images lie 11.1 Å apart. There, at one mean-value k-point, away from Γ, VASP relaxed nine defect structures with PBEsol, and then, with r²SCAN, the best at each charge that the defect held. A relaxation stops, often at its first step in the second functional, once it is predicted to gain under 4 meV more in the first or 8 meV in the second, and that gain is counted. One that runs out of steps may have up to 50 meV left. The size correction (after Kumagai and Oba) uses a static permittivity of 9.6 to 10.1 by axis. Of two sites it is on the one that is lowest at a charge of −1, by 0.00 eV in PBEsol. Its other charges were started only there, and on another site its levels may differ.", "The remaining notes are on the crystal's structure and ground state.", "The gap in r²SCAN is typically 20 to 30% too narrow, by our tests."], "caution": "Some of these results are doubtful; see the notes after them.", "values": {"host_band_gap_eV": 2.52, "stable_charges": [0, -1], "further_charges_may_be_stable": true, "transition_levels": [{"charges": "0/-1", "above_valence_band_eV": 0.51, "below_conduction_band_eV": 2.0, "kind": "hole localised at the defect"}], "formation_energy_with_fermi_level_at_valence_band_top_eV": {"0": 1.11, "-1": 1.63}, "formation_energy_with_fermi_level_in_mid_gap_eV": 0.37, "growth_for_these_energies": {"favours_the_defect": "most", "chemical_potentials_from_elements_at_0_K_eV": {"Mg": -2.91, "Ga": -1.8}, "in_equilibrium_with": ["solid ZnSe from the Materials Project", "solid MgSe from the Materials Project", "solid MgSe₂ from the Materials Project"]}, "unpaired_electrons": {"0": 1, "-1": 0}, "capture_of_a_carrier": {"charge_before": 0, "captures": "electron", "zero_phonon_line_eV": 2.0, "relaxation_energy_eV": 0.55, "mean_phonon_energy_meV": 19, "huang_rhys_factor": 28.8, "classical_barrier_to_nonradiative_capture_eV": 0.97, "emission_peak_if_radiative_eV": 1.46, "emission_width_at_300_K_eV": 0.4}}, "structure": {"cell": {"a": 5.569, "c": 10.929}, "sites": [["Zn", "2a", 0, 0, 0], ["Ga", "2b", 0, 0, 0.5], ["Ga", "2c", 0, 0.5, 0.25], ["Se", "8g", 0.2362, 0.257, 0.6322]], "relaxed_in": "r²SCAN", "starting_structure": "a calculated one from the Materials Project"}, "ground_state": {"method": "r²SCAN", "program": "our DFT code", "energy_above_hull_meV_per_atom": 0, "magnetic_order": "none"}, "notes_on_the_results": {"notes": ["Aligned by the mean electrostatic potential, HSE06's valence-band top lies 0.28 eV below r²SCAN's, and its conduction-band bottom 0.21 eV above r²SCAN's, whose gap is 2.02 eV with the supercell's settings. Unless it is said below, a deep level stays put while those edges move, so its depth changes by that edge's shift.", "At the level (0/−1) the hole is localised on a pair of Se that were 4.32 Å apart. Its energy is taken from the orbital that it empties, in the distorted cell with that orbital filled, since r²SCAN would spread it out, and moves with the valence-band top from r²SCAN to HSE06. It isn't known whether the defect can turn positive, since no starting structure put a second hole into the first one's distortion.", "At a charge of −1, it has 4 Se at 2.54 Å, where Ga had 4 Se at 2.42 Å. At a charge of 0 the defect has the localised hole. It is shared by two Se, which close from 4.32 to 3.74 Å and hold 38% of its orbital each.", "At a charge of 0 the defect can capture an electron from the conduction-band bottom, which frees 2.00 eV. The atoms then move, by 4.9 amu^½ Å in mass-weighted distance, and give 0.55 eV to phonons, so the emission peaks at 1.46 eV. Of that relaxation, 0.09 eV is the correction for the cell's size, mostly for the ions' polarisation beyond it. The motion and its forces are only those within the cell. By the forces that set off that motion, the phonons' mean energy is 19 meV, and so the Huang–Rhys factor is 29. That makes the band 0.24 eV wide at half its height in the cold, and 0.40 eV at 300 K. The two states' parabolas cross 0.97 eV up, which is the classical barrier to capture without light. Any error in HSE06's gap passes into these energies. Stiff modes rule the phonons' mean energy, so the Huang–Rhys factor is a lower bound. In our tests in GaN, this method's emission peaks were 0.15 to 0.9 eV too low.", "With the Fermi level at the valence-band top, the formation energy is 2.13 eV at a charge of +1. By these runs that charge is never stable, and in a larger cell the defect may not keep it.", "With the Fermi level less than 0.89 eV below the conduction-band bottom its energy is below zero, so it would form until it had pushed the Fermi level back.", "Only the nearest neighbours are listed, so longer bonds may be left out. HSE06 often makes so wide a gap too narrow, by a few tenths of an eV or, in the widest, by over 2 eV, so levels may lie further from one edge or both than is given, and one just inside the true gap may be missed. The edges' error also passes into the formation energies of charged states, and of those with a shallow or localised carrier."]}, "run_times": {"this_property": ["Our DFT code, r²SCAN single point (7 atoms, 4×4×4 k-mesh): 7 s on 4 vCPUs (AMD EPYC).", "Our DFT code, HSE06 single point with band energies (7 atoms, 4×4×4 k-mesh, bands at 2 k-points): 37 s on 16 vCPUs (AMD EPYC).", "Our DFT code, r²SCAN single point with band energies (7 atoms, 128 k-points, bands at 4 k-points): 13 s on 4 vCPUs (AMD EPYC).", "Our DFT code, r²SCAN DFPT Γ-point phonons, permittivity and Born charges with their ground state (7 atoms, 5×5×5 k-mesh, further k-points of its own for the field's response): 41 s on 16 vCPUs (AMD EPYC).", "pydefect, finite-size charge corrections, 14 runs: 2 to 5 s each on 4 vCPUs (AMD EPYC), summing to 36 s.", "Its runs, timed or not, include those on the perfect crystal, and any on an element, but not those behind its hull of competing phases."]}}